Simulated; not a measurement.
{"formula": "Ca2YMoO6", "space_group": "P2_1/c", "property": "lattice thermal conductivity", "of": {"temperature_K": 300}, "method": {"name": "the phonons' Boltzmann equation with three-phonon, four-phonon and isotope scattering but none by spins, and wave-like tunnelling between branches, on forces from r²SCAN+U", "program": "The DFT code, phono3py 4.13 and FourPhonon 1.3, with our own scripts for the force constants", "known_error": "Our test against measurement left out runs that failed such a check."}, "notes": ["The crystal is taken as perfectly ordered, and any mixing of its elements on one kind of site, as in a solid solution, would usually lower the conductivity, and greatly if their masses differ widely.", "The forces are those of the ferromagnetic state that was calculated, at 0 K. Heat that the spins carry is left out, and so is their scattering of phonons. That scattering would lower the lattice's part, above all where the spins are disordered. In our test at 300 K, MnF₂, MnO and MnTe, and NiO and Fe₂O₃ with a U, came out at 0.7 to 1.4 times their measured conductivities, but Cr₂O₃ at 3.4 times.", "An element's sites are numbered in the order in which the structure lists them.", "Wavevectors q are in the reciprocal axes of the conventional cell.", "The remaining notes are on the crystal's structure and ground state.", "The gap in r²SCAN+U may be too narrow, but a U on Mo or W can also open a gap in a crystal that is really a metal.", "r²SCAN+U can choose the wrong magnetic order, or give one to a crystal that really has none.", "A U can give moments to a compound with one d electron that really has none, as it does the metal SrVO₃, and VO₂, whose ions really pair."], "caution": "Some of these results are doubtful; see the notes after them.", "structure": {"cell": {"a": 5.547, "b": 5.792, "c": 9.839, "beta": 125.08}, "sites": [["Ca", "4e", 0.2385, 0.0566, 0.7499], ["Y", "2a", 0, 0, 0], ["Mo", "2d", 0.5, 0, 0.5], ["O", "4e", 0.1656, 0.1762, 0.4492], ["O", "4e", 0.2564, 0.7099, 0.4354], ["O", "4e", 0.377, 0.0494, 0.2652]], "relaxed_in": "r²SCAN+U (U = 2.7 eV on Mo)", "starting_structure": "a calculated one from the Alexandria database"}, "values": {"conductivity_W_per_m_K": null}, "ground_state": {"method": "r²SCAN+U", "program": "dft", "energy_above_hull_meV_per_atom": 30, "magnetic_order": "ferromagnetic", "kind_of_order_is_decided_in_this_method": false}, "notes_on_the_results": {"notes": ["Those differ slightly, which adds to the error of any difference between the runs, and can by itself fail a check.", "The conductivity isn't settled, since the fitted force constants miss the cubic forces by 32.0%, where the limit is 25%. That is a failure of the fit, which in a magnet or a metal can come of the electrons changing their state as the atoms move.", "The solution itself came to 2.73 W/(m K), as a mean over directions. That and the figures below may be far off, and count as no values. The force constants were fitted to the forces in 70 randomly displaced supercells, with Born charges found by perturbation theory with PBEsol+U, on the crystal as relaxed in that, with a U of 4.38 eV on Mo.", "By direction, the solution came to 2.45 W/(m K) along a, 2.54 along b and 3.16 along c, and its principal values are 2.39, 2.54 and 3.26. The lowest lies 15° from a.", "The heat capacity is 2.59 MJ/(m³ K). In displacements as large as classical thermal motion's, the cubic forces are 17% of the harmonic ones. The strongest bonds set that figure, which says little of a loosely held atom. Over all the modes, most of which carry little heat, the phonons' widths are on average 4.2% of their frequencies. Four-phonon collisions make 20% of the scattering of those that carry the heat.", "Half of the heat is carried by phonons below 64 cm⁻¹, and nine tenths below 251, in a spectrum that reaches 765. Half is carried by free paths of over 17 nm, in modes that hold 0.47% of the heat capacity. Half is carried by phonons that are faster than 3.4 km/s, and half by those that live longer than 4.1 ps. These medians follow whichever modes still carry the heat, so more scattering can raise them.", "By frequency, in steps of 50 cm⁻¹ from zero, the shares of the heat are 27, 43, 10, 6, 5, 3, 1 and 2%, with 3% above 400. By branch, counted from the lowest at each wavevector, the first 6 carry 19, 23, 25, 2, 2 and 1%, and the other 54 together 28%.", "These are the 8 modes with the largest shares of the heat on this mesh of 315 wavevectors, each with its number of equivalent wavevectors, its frequency, speed and lifetime, and their joint share: branch 3 at q = (0, 0, 1/5), ×2, 59 cm⁻¹, 6.8 km/s, 11 ps, 4.7%; branch 3 at q = (1/9, 0, −2/9), ×2, 54 cm⁻¹, 6.5 km/s, 12 ps, 4.4%; branch 3 at q = (0, 1/7, 0), ×2, 60 cm⁻¹, 7.0 km/s, 8.5 ps, 4.2%; branch 2 at q = (0, 0, 1/5), ×2, 36 cm⁻¹, 4.1 km/s, 25 ps, 3.8%; branch 3 at q = (0, 1/7, 1/5), ×4, 80 cm⁻¹, 6.4 km/s, 5.0 ps, 3.2%; branch 1 at q = (0, 0, 1/5), ×2, 30 cm⁻¹, 3.7 km/s, 21 ps, 2.5%; branch 3 at q = (1/9, 0, −1/45), ×2, 53 cm⁻¹, 6.8 km/s, 6.4 ps, 2.5%; branch 1 at q = (1/9, 0, −2/9), ×2, 28 cm⁻¹, 4.0 km/s, 16 ps, 2.2%. The modes nearest Γ also stand for the longer waves that the mesh misses, so their shares, and those of the lowest frequencies, depend on the mesh. The four-phonon rates are sampled at random, so the lifetime and share of a mode that is scattered mostly that way can be far off.", "It would be 23% higher without four-phonon scattering, the same with one isotope of each element, and the same by relaxation times, which treat every collision as resisting the flow. Tunnelling between modes gives 26% of it, or 0.71 W/(m K), which is left out of the shares of the heat above. Our own correction for the longest sound waves, which phono3py's mesh samples poorly, gives 14% of the conductivity. In grains of 100 nm, whose walls scatter every phonon, it is 2.29 W/(m K), or 84% as much. That includes 0.71 W/(m K) of tunnelling, which was calculated again with the walls' scattering added to the modes' widths. Of the heat in those grains, tunnelling aside, half is carried below 80 cm⁻¹ and nine tenths below 276, and the lowest three branches carry 59%. With tunnelling, the conductivity within such a grain is 2.12 W/(m K) along a, 2.18 along b and 2.55 along c. Tunnelling isn't calculated again for the mean values without four-phonon scattering and with one isotope of each element, but is held at 0.71 W/(m K).", "By the fitted force constants, the lowest optical mode at Γ is 93 cm⁻¹, with 53% of its kinetic energy on O (30% on O1 and 21% on O2), 19% on Y, 16% on Ca and 12% on Mo; and the lowest mode of the waves that double the cell, at q = (1/2, 0, 0), is 68 cm⁻¹, with 38% of its kinetic energy on Y, 34% on O (13% on O3 and 11% on O2) and 28% on Ca. A mode can be low because its atoms are heavy, so these shares needn't show which atom is held most loosely.", "At 300 K its phonons are strongly damped. Heat then also shifts their frequencies, which is left out, and can change the value by a third or more.", "A separate calculation of its harmonic spectrum, by frozen waves, found no imaginary mode at its own wavevectors.", "The remaining notes are on the crystal's structure and ground state.", "The magnetic order is undecided, since the lowest states are too close to rank with confidence.", "The gap depends on the order: in r²SCAN+U and on the same k-points, another state, with opposed spins and no net moment, has a gap that is 0.39 eV wider."]}, "run_times": {"this_property": ["Drawing of randomly displaced supercells: 2 s on 4 vCPUs (Intel Xeon).", "r²SCAN+U single point, 72 runs (spin-polarised): from 26 s (60 atoms, 2×2×2 k-mesh) to 3.6 min (100 atoms, 6 k-points) on 16 vCPUs, summing to 98 min.", "r²SCAN+U single point, 2 runs (100 atoms, 6 k-points, spin-polarised): 6.0 to 6.3 min each on 16 vCPUs (AMD EPYC).", "PBEsol+U single point, 4 runs (20 atoms, spin-polarised): from 9 s (24 k-points, light settings) to 21 s (36 k-points) on 4 vCPUs (AMD EPYC), summing to 54 s.", "PBEsol+U single point, 2 runs (20 atoms, spin-polarised): 13 s (150 k-points) and 15 s (192 k-points) on 16 vCPUs (AMD EPYC).", "PBEsol+U search for the lowest filling of the orbitals, 2 runs (20 atoms, 12 k-points, spin-polarised, light settings): 12 s to 2.0 min each on 4 vCPUs (AMD EPYC).", "PBEsol+U relaxation (20 atoms, 72 k-points, spin-polarised, 7 steps): 21 s on 16 vCPUs (AMD EPYC).", "PBEsol+U single point with band energies, 3 runs (20 atoms, 150 k-points, spin-polarised): from 14 s (bands at 20 k-points) to 23 s (bands at 166 k-points) on 16 vCPUs (AMD EPYC), summing to 56 s.", "PBEsol+U DFPT permittivity and Born charges with their ground state (20 atoms, 96 k-points, further k-points of its own for the field's response, spin-polarised): 92 s on 16 vCPUs (AMD EPYC).", "phono3py and FourPhonon, phonon Boltzmann transport with three-phonon scattering and randomly sampled four-phonon processes, after a fit of force constants to given forces (20 atoms, 315 three-phonon q-points): 5.6 min on 16 vCPUs (Intel Xeon).", "Together these used 32 vCPU-hours."]}}